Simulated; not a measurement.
{"formula": "BiCdVO5", "space_group": "Pna2_1", "property": "relaxed structure and formation energy", "method": {"name": "r²SCAN", "program": "dft", "known_error": "On oxides and halides in our tests, it missed measured formation enthalpies by 0.07 eV per atom and volumes by 1% on average. Its competing phases and elements may have used any of our builds. Put on one zero, their energies agreed within 0.13 meV per atom in nine of ten, but about one magnetic run in fifty ended in another state."}, "notes": ["A learned potential took the relaxation's first steps, and DFT finished it. No distortion of lower symmetry was looked for, except any that an order of spins or orbitals brings, so the crystal may be unstable against one.", "The values with spin–orbit coupling rest on a further run, with no atom moved. All the others leave it out. In our tests on four compounds of Pb, formation energies lay 0.12 eV per atom below measured enthalpies on average without the coupling, and 0.03 below with it.", "The hull is built from a list of measured and predicted phases of these elements, in the same method. Most of those were relaxed by a learned potential and then loosely by DFT, which in a few left the potential's cell as it was.", "In our tests the cohesive energies of 22 transition metals missed by 0.4 eV per atom on average, and a compound carries its elements' errors in proportion.", "Without spin–orbit coupling, which lowers free atoms of Tl, Pb, Bi and Po, the cohesive energy is too high.", "A label such as Bi1 counts that element's sites, in the structure's order.", "Our list of phases has no other structure of this formula, so none was compared.", "With spin–orbit coupling a gap in r²SCAN is usually too narrow, so it needn't be nearer the real one than the gap without."], "caution": "Some of these results are doubtful; see the notes after them.", "structure": {"cell": {"a": 14.247, "b": 5.506, "c": 11.712}, "sites": [["Bi", "4a", 0.0861, 0.2465, 0], ["Bi", "4a", 0.1994, 0.7766, 0.1505], ["Cd", "4a", 0.0443, 0.2665, 0.6428], ["Cd", "4a", 0.0878, 0.2899, 0.3009], ["V", "4a", 0.153, 0.8016, 0.4653], ["V", "4a", 0.1565, 0.7745, 0.8155], ["O", "4a", 0.0644, 0.5713, 0.8057], ["O", "4a", 0.0785, 0.0192, 0.1515], ["O", "4a", 0.0869, 0.0664, 0.4642], ["O", "4a", 0.087, 0.5202, 0.1322], ["O", "4a", 0.0932, 0.6018, 0.5459], ["O", "4a", 0.1374, 0.0336, 0.7392], ["O", "4a", 0.1562, 0.6711, 0.3315], ["O", "4a", 0.1639, 0.8675, 0.9564], ["O", "4a", 0.236, 0.3472, 0.0188], ["O", "4a", 0.2412, 0.1401, 0.2763]], "relaxed_in": "r²SCAN", "before_relaxation": {"source": "a measured one from the Crystallography Open Database", "space_group": "Pna2_1", "cell": {"a": 14.276, "b": 5.505, "c": 11.699}, "sites": [["Bi", "4a", 0.0867, 0.2437, 0], ["Bi", "4a", 0.1988, 0.7692, 0.1491], ["Cd", "4a", 0.0437, 0.2599, 0.6437], ["Cd", "4a", 0.0871, 0.2867, 0.3016], ["V", "4a", 0.1547, 0.7911, 0.4685], ["V", "4a", 0.156, 0.7702, 0.8203], ["O", "4a", 0.0649, 0.565, 0.812], ["O", "4a", 0.0801, 0.019, 0.1549], ["O", "4a", 0.0821, 0.053, 0.466], ["O", "4a", 0.0857, 0.518, 0.135], ["O", "4a", 0.102, 0.585, 0.553], ["O", "4a", 0.1356, 0.029, 0.743], ["O", "4a", 0.1575, 0.662, 0.333], ["O", "4a", 0.1633, 0.866, 0.96], ["O", "4a", 0.2357, 0.361, 0.022], ["O", "4a", 0.2421, 0.139, 0.281]]}}, "values": {"formation_energy_eV_per_atom": -1.94, "energy_above_hull_meV_per_atom": 0, "cohesive_energy_eV_per_atom": 4.72, "band_gap_eV": 2.99, "gap_is_direct": true, "least_direct_gap_eV": 2.99, "density_g_per_cm3": 6.54, "volume_Å3_per_atom": 14.36, "magnetic_order": "none", "formation_energy_with_spin_orbit_eV_per_atom": -1.881, "band_gap_with_spin_orbit_eV": 2.87, "least_direct_gap_with_spin_orbit_eV": 2.87, "dimensions_of_bonding": 3, "is_polar": true, "nearest_neighbours_Å": {"V–O": 1.68, "Bi–O": 2.15, "Cd–O": 2.16}, "neighbours": {"Bi1": "7 O (4 at 2.16 to 2.42 and 3 at 2.74 to 3.04 Å) [1 more O at 3.35 Å]", "Bi2": "7 O (5 at 2.15 to 2.56 and 2 at 2.87 to 2.88 Å)", "Cd1 and Cd2": "6 O at 2.16 to 2.56 Å", "V1 and V2": "4 O at 1.68 to 1.74 Å [VO₄ tetrahedron, angles 105 to 113°]", "O1 and O3": "1 V at 1.73 to 1.74 Å, 2 Cd at 2.27 to 2.56 Å and 1 Bi at 2.91 to 3.04 Å", "O2 and O4": "2 Bi at 2.15 to 2.18 Å and 2 Cd at 2.21 to 2.36 Å", "O5 and O6": "1 V at 1.68 to 1.70 Å, 1 Cd at 2.16 to 2.28 Å (V–O–Cd 150 to 165°) and 1 Bi at 2.74 to 2.88 Å", "O7 and O10": "1 V at 1.70 to 1.72 Å, 1 Bi at 2.28 to 2.56 Å and 1 Cd at 2.34 to 2.35 Å", "O8": "1 V at 1.73 Å and 2 Bi at 2.38 and 2.42 Å", "O9": "1 V at 1.72 Å and 2 Bi at 2.22 and 2.87 Å"}, "shortest_distances_of_other_pairs_Å": {"Cd–V": 3.43, "Bi–V": 3.44, "Bi–Cd": 3.48, "Bi–Bi": 3.52, "Cd–Cd": 3.6}, "lowest_mixture_of_other_formulas": [{"formula": "BiCd2VO6", "space_group": "Cmc2_1", "share_of_atoms": 0.625, "formation_energy_eV_per_atom": -1.808, "structure_is_from": "the Materials Project"}, {"formula": "BiVO4", "space_group": "I4_1/a", "share_of_atoms": 0.375, "formation_energy_eV_per_atom": -2.116, "structure_is_from": "the Materials Project"}], "energy_above_that_mixture_meV_per_atom": -16}, "measured": ["Measured at an unlisted temperature: a = 14.276 Å, b = 5.505 Å and c = 11.699 Å (Radosavljevic et al., International Journal of Inorganic Materials 2, 543, 2000; COD 1526309). The relaxed volume is 0.1% smaller. In the measured cell, the relaxed fractional coordinates put every atom within 0.17 Å of its measured place.", "Measured: volume 14.37 Å³/atom (diffraction)."], "notes_on_the_results": {"notes": ["Through its 7 O, Bi1 shares edges with 2 Bi, 3 Cd and 1 V, and corners with 3 Cd and 3 V. Through its 7 O, Bi2 shares edges with 2 Bi and 3 Cd, and corners with 1 Cd and 5 V. Through its 6 O, each Cd shares edges with 3 Bi and 1 Cd, and corners with 2 Bi, 2 Cd (Cd–O–Cd 119 to 121°) and 4 V. Through its 4 O, V1 shares an edge with 1 Bi, and corners with 3 Bi and 4 Cd. Through its 4 O, V2 shares corners with 5 Bi and 4 Cd.", "The formation energy is relative to rhombohedral Bi, hcp Cd, bcc V and O₂ molecules.", "The relaxed crystal is itself among the listed phases, one from the Materials Project, and the Materials Project or the COD lists a sample in its space group.", "No moments survive from a start with parallel spins.", "The band gap is direct, at Γ.", "Its band edges weren't searched for again with spin–orbit coupling, so its gap with that may be too wide.", "Without spin–orbit coupling, a wide gap in r²SCAN of an oxide of Bi is typically within about 10% of the measured edge of absorption."]}, "run_times": {"relaxation_and_ground_state": ["The learned potential PET-OMat, first guess at the structure, which DFT may not use (64 atoms): 32 s on 4 vCPUs (AMD EPYC).", "r²SCAN single point, 2 runs (64 atoms): 73 s (12 k-points, spin-polarised) and 89 s (40 k-points) on 16 vCPUs (Intel Xeon).", "r²SCAN single point (64 atoms, 8 k-points): 66 s on 4 vCPUs (Intel Xeon).", "r²SCAN relaxation (64 atoms, 12 k-points, 7 steps): 94 s on 16 vCPUs (Intel Xeon).", "r²SCAN single point with band energies, 2 runs (64 atoms, 12 k-points): 30 s (bands at 5 k-points) and 2.4 min (bands at 56 k-points) on 16 vCPUs (Intel Xeon).", "r²SCAN+SOC single point with band energies (64 atoms, 8 k-points, bands at 10 k-points): 4.0 min on 16 vCPUs (Intel Xeon).", "Together these used 3.1 vCPU-hours."]}}